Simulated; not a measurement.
{"formula": "Sr2Pt3Zn4In", "space_group": "P-4m2", "property": "plasma frequency and Fermi velocity", "method": {"name": "r²SCAN", "program": "The DFT code and BoltzTraP2 26.3.1", "known_error": "In our tests on 28 metals, its plasma frequencies missed the measured ones by 13% in the median and were mostly too high, most of all in the magnets Fe and FeSn, at 1.7 and 2.6 times the measured."}, "notes": ["BoltzTraP2 interpolated the bands from 654 irreducible k-points. The sums over the Fermi surface are at 300 K, without spin–orbit coupling. The plasma frequency is Drude's, unscreened. All electrons are taken to have one mean free path λ, which isn't calculated. Correlations that make electrons heavier are left out."], "values": {"plasma_frequency_eV": 4.54, "rms_fermi_velocity_1e5_m_per_s": 6.58, "resistivity_times_mean_free_path_1e-16_ohm_m2": 16.6, "lowest_plasma_frequency_eV": 3.37, "highest_plasma_frequency_eV": 5.02, "resistivity_times_mean_free_path_along_best_axis_1e-16_ohm_m2": 13.5, "resistivity_times_mean_free_path_along_worst_axis_1e-16_ohm_m2": 30.4}, "structure": {"cell": {"a": 4.235, "c": 11.303}, "sites": [["Sr", "2g", 0, 0.5, 0.2619], ["Pt", "1a", 0, 0, 0], ["Pt", "2g", 0, 0.5, 0.6292], ["Zn", "1c", 0.5, 0.5, 0.5], ["Zn", "1d", 0, 0, 0.5], ["Zn", "2g", 0, 0.5, 0.8539], ["In", "1b", 0.5, 0.5, 0]], "relaxed_in": "r²SCAN", "starting_structure": "a calculated one from the Alexandria database"}, "ground_state": {"method": "r²SCAN", "program": "dft", "energy_above_hull_meV_per_atom": 50, "magnetic_order": "none"}, "notes_on_the_results": {"notes": ["The plasma frequency is 5.02 eV in the ab plane and 3.37 along c, with a root mean square of 4.54. On their own k-mesh, these sums have 0.37 states per eV and atom at the Fermi level.", "The resistivity times λ is 13.5 × 10⁻¹⁶ Ω m² in the ab plane and 30.4 along c, with a harmonic mean of 16.6."]}, "run_times": {"this_property": ["r²SCAN single point with band energies (10 atoms, 256 k-points, bands at 50 k-points): 28 s on 4 vCPUs (AMD EPYC).", "r²SCAN single point with band energies, 6 runs (10 atoms, 256 k-points): from 18 s (bands at 266 k-points) to 43 s (bands at 320 k-points) on 16 vCPUs (AMD EPYC), summing to 2.9 min.", "BoltzTraP2, band interpolation and Boltzmann transport, 4 runs (10 atoms, 10 bands): from 7 s (50 irreducible k-points) to 9 s (654 irreducible k-points) on 4 vCPUs (Intel Xeon), summing to 33 s.", "Together these used 50 vCPU-minutes."]}}